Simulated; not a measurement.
{"formula": "LiBaScF6", "space_group": "P-31c", "property": "refractive index and optical absorption", "method": {"name": "r²SCAN by independent particles, moved to HSE06's gap, without excitons, local fields, phonons or spin–orbit coupling", "program": "dft", "known_error": "In our tests on 54 crystals with direct gaps over 1.2 eV, it missed the refractive index measured below the gap by 3% on average, while Abbe numbers were about a quarter too high, and absorption near the edge was often only half the measured."}, "notes": ["The onsets rest on HSE06's gap, which is too narrow in such halides, and leave out excitons, which lower a real edge and so take back part of that error. In our tests on five, that gap lay from 1.5 eV under the measured edge of absorption to 0.3 above it.", "The remaining notes are on the crystal's structure and ground state.", "The gap of a halide in r²SCAN is typically 25 to 35% too narrow, by our tests."], "structure": {"cell": {"a": 5.343, "c": 11.206}, "sites": [["Li", "2c", "1/3", "2/3", 0.25], ["Ba", "2b", 0, 0, 0], ["Sc", "2d", "2/3", "1/3", 0.25], ["F", "12i", 0.0032, 0.3801, 0.648]], "relaxed_in": "r²SCAN", "starting_structure": "a calculated one from the Alexandria database"}, "values": {"refractive_index_at_long_wavelengths": 1.46, "electronic_permittivity": 2.12, "refractive_index_at_589_nm": 1.46, "refractive_index_at_589_nm_by_polarisation": {"across c": 1.46, "along c": 1.47}, "birefringence_at_long_wavelengths": 0.005, "birefringence_at_589_nm": 0.005, "abbe_number": 87, "onset_of_direct_absorption_at_1_per_μm_eV": 9.46, "onset_above_band_gap_eV": 0.02, "onset_of_direct_absorption_at_10_per_μm_eV": 9.58, "direct_absorption_at_589_nm_per_μm": 0, "efficiency_of_an_ideal_solar_cell_0.5_μm_thick_by_direct_absorption_percent": 0.0}, "ground_state": {"method": "r²SCAN", "program": "dft", "energy_above_hull_meV_per_atom": 39, "magnetic_order": "none"}, "notes_on_the_results": {"notes": ["Every transition is moved up by 1.50 eV, which makes the least direct gap 9.45 eV, as in HSE06. That is also its band gap.", "The transition across r²SCAN's least direct gap, at M, is weak: its Kane energy 2|p|²/m is 0.09 eV, as a mean over polarisations (0.02 across c and 0.21 along c). That is summed over the 2 transitions within about 0.03 eV of the lowest. The first transition at that point whose mean Kane energy is 1 eV or more lies 0.48 eV higher.", "The polarisations' onsets lie close together: their spread, from where one reaches 1 per μm to where all do, is 0.03 eV.", "Up to 16 eV, the mean ε₂, smoothed by 0.1 eV, has peaks of 2.9 at 10.0 eV, 3.2 at 12.2 eV and 1.1 at 15.4 eV."]}, "run_times": {"this_property": ["HSE06 single point with band energies (18 atoms, 32 k-points, bands at 3 k-points): 46 s on 16 vCPUs (Intel Xeon).", "r²SCAN single point with independent-particle optics (18 atoms, 75 k-points, 157 bands, k·p interpolation between the k-points): 3.3 min on 4 vCPUs (Intel Xeon).", "r²SCAN single point with independent-particle optics (18 atoms, 75 k-points, 1 k-point for the optics, 67 empty bands): 21 s on 4 vCPUs (Intel Xeon).", "Together these used 27 vCPU-minutes."]}}